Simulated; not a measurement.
{"formula": "MgCo2Ga3", "space_group": "Cmcm", "property": "relaxed structure and formation energy", "method": {"name": "r²SCAN", "program": "dft", "known_error": "On magnetic metals in our tests, it missed measured formation enthalpies by 0.08 eV per atom and volumes by 2% on average. Its competing phases and elements may have used any of our builds. Put on one zero, their energies agreed within 0.13 meV per atom in nine of ten, but about one magnetic run in fifty ended in another state."}, "notes": ["A learned potential took the relaxation's first steps, and DFT finished it. No distortion of lower symmetry was looked for, except any that an order of spins or orbitals brings, so the crystal may be unstable against one.", "The hull is built from a list of measured and predicted phases of these elements, in the same method. Most of those were relaxed by a learned potential and then loosely by DFT, which in a few left the potential's cell as it was.", "In our tests the cohesive energies of 22 transition metals missed by 0.4 eV per atom on average, and a compound carries its elements' errors in proportion.", "The states at the Fermi level are averaged over about 0.1 eV.", "A label such as Ga1 counts that element's sites, in the structure's order.", "The formation energy is relative to hcp Mg, ferromagnetic fcc Co (lower in r²SCAN than its usual form) and α-Ga.", "Our list of phases has no other structure of this formula, so none was compared.", "r²SCAN puts the magnetic metals Cr, Fe and Co too low in energy beside many of their compounds, so one that has been made can seem unstable, most of all where that element is among its competing phases. In our tests, the formation energies of CoSb, Co₂P, Zr₂Co, HfCo₂, FeGe, FeSi and Cr₃Si lay about 0.1 to 0.2 eV per atom above measured ones, but those of Pt's alloys with Cr or Fe (CrPt₃, FePt, FePt₃ and Fe₃Pt) lay about as far below.", "r²SCAN can give a metal moments that are too large, or that the real one lacks, and can choose the wrong order."], "values": {"formation_energy_eV_per_atom": -0.167, "energy_above_hull_meV_per_atom": 42, "cohesive_energy_eV_per_atom": 3.45, "band_gap_eV": 0.0, "states_at_fermi_level_per_eV_per_atom": 0.51, "unenhanced_sommerfeld_coefficient_mJ_per_K2_per_mol_of_atoms": 1.19, "density_g_per_cm3": 6.35, "volume_Å3_per_atom": 15.31, "magnetic_order": "antiferromagnetic", "kind_of_order_is_decided_in_this_method": true, "net_moment_μB_per_formula_unit": 0.0, "dimensions_of_bonding": 3, "is_polar": false, "nearest_neighbours_Å": {"Co–Ga": 2.4, "Mg–Co": 2.69}, "neighbours": {"Mg": "4 Co at 2.69 Å, 2 Mg at 2.79 Å and 4 Ga (2 at 2.90 and 2 at 3.07 Å)", "Co": "6 Ga (2 at 2.40, 2 at 2.41 and 2 at 2.45 Å), 2 Co at 2.65 Å and 2 Mg at 2.69 Å", "Ga1": "4 Co at 2.41 Å and 6 Ga (2 at 2.65, 2 at 2.87 and 2 at 3.05 Å)", "Ga2": "4 Co (2 at 2.40 and 2 at 2.45 Å), 4 Ga (2 at 2.69, 1 at 2.87 and 1 at 3.05 Å) and 2 Mg at 2.90 and 3.07 Å"}, "lowest_mixture_of_other_formulas": [{"formula": "MgCoGa2", "space_group": "P2_1/c", "share_of_atoms": 0.667, "formation_energy_eV_per_atom": -0.219, "structure_is_from": "OQMD"}, {"formula": "CoGa", "space_group": "Pm-3m", "share_of_atoms": 0.333, "formation_energy_eV_per_atom": -0.189, "structure_is_from": "the Materials Project"}], "energy_above_that_mixture_meV_per_atom": 42}, "structure": {"cell": {"a": 8.635, "b": 8.044, "c": 5.291}, "sites": [["Mg", "4c", 0, 0.0549, 0.25], ["Co", "8e", 0.2668, 0, 0], ["Ga", "4c", 0, 0.4907, 0.25], ["Ga", "8g", 0.2218, 0.7561, 0.25]], "relaxed_in": "r²SCAN", "before_relaxation": {"source": "a guess, made by putting other elements into another crystal's structure, and relaxing or resizing it with learned potentials", "space_group": "Cmcm", "cell": {"a": 8.509, "b": 7.975, "c": 5.308}, "sites": [["Mg", "4c", 0, 0.0574, 0.25], ["Co", "8e", 0.2662, 0, 0], ["Ga", "4c", 0, 0.4936, 0.25], ["Ga", "8g", 0.2206, 0.7564, 0.25]]}}, "notes_on_the_results": {"notes": ["The relaxed crystal is itself among the listed phases, one built by analogy with a form of CaCo₂Ga₃."]}, "run_times": {"relaxation_and_ground_state": ["The learned potential PET-OMat, first guess at the structure, which DFT may not use (12 atoms): 8 s on 4 vCPUs (AMD EPYC).", "r²SCAN single point, 8 runs (12 atoms): from 13 s (180 k-points, light settings) to 41 s (180 k-points, spin-polarised, light settings) on 4 vCPUs (AMD EPYC), summing to 3.1 min.", "r²SCAN single point, 15 runs (spin-polarised): from 8 s (12 atoms, 180 k-points, light settings) to 31 s (12 atoms, 500 k-points) on 16 vCPUs (AMD EPYC), summing to 4.5 min.", "r²SCAN relaxation, 4 runs (12 atoms): from 10 s (200 k-points, 5 steps) to 25 s (200 k-points, spin-polarised, 5 steps) on 16 vCPUs (AMD EPYC), summing to 61 s.", "r²SCAN single point with band energies (12 atoms, 500 k-points, bands at 197 k-points, spin-polarised): 52 s on 16 vCPUs (AMD EPYC).", "Together these used 1.9 vCPU-hours."]}}